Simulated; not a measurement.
{"material": "amorphous Ge₃₄Sb₃₀Te₃₆", "family": "selector and phase-change alloys", "design": {"base": "Ge", "second": "Te", "second_percent": 36, "third": "Sb", "third_percent": 30, "fourth": null, "fourth_percent": 0}, "nominal_atomic_percent": {"Ge": 34.0, "Sb": 30.0, "Te": 36.0}, "method": "A learned potential (a NEP) cooled 6 melts of about 100 atoms (starting temperature 1200 K) at 0.7 K/ps, under 0.3 GPa, and another, PET-MAD, annealed them. r²SCAN+rVV10 then relaxed each glass's atoms and volume at 0 K. The melts were cooled under a load, which was chosen to bring six trial glasses near their measured densities. So fast a quench leaves more disorder than a real glass has, and the composition may really crystallise or unmix. The cells were relaxed in r²SCAN+rVV10 at one k-point, without spin, first by VASP and then more tightly by our DFT code, which moved a cell's atoms by up to 0.41 Å. The density, the neighbours, the spectrum and HSE06's levels are our DFT code's, of the cells as it left them. The moduli, the formation energy and any dielectric constant are VASP's, of the cells as VASP had left them. A cell counts as relaxed if no force is over 0.15 eV/Å. A learned potential proposes how the ions follow a strain or a field, and directions in which it slides are pinned. That can leave one cell's modulus a fifth too high. The moduli are Voigt's averages, an upper bound. Neighbours are counted within 0.4 Å of the sum of their covalent radii but not across four-membered rings, and their means are over the atoms. The mean bond length averages each kind of bond's median. The formation energy is from the elements' crystals and molecules, whose runs had their own cutoff and k-meshes, with no correction. The electrons' responses are plain r²SCAN's. The spectrum is our DFT code's, of independent electrons on a 2×2×2 mesh, with the empty bands raised by HSE06's shift. Tauc's line is fitted where α is 100,000 to 400,000 per cm. The index is at 1550 nm, from that spectrum alone. The index leaves out the defects' absorption, below the Tauc gap or under 0.25 eV in r²SCAN. A nearly gapless cell's index can be a fifth from the others'. The gap between a cell's HSE06 levels is left out where its gap at Γ in r²SCAN+rVV10 is under 0.25 eV, as such a cell may have a lower state with spin. In plain r²SCAN the mean gap of the cells whose HSE06 gaps are given is 0.42 eV at Γ, but 0.19 eV on the spectrum's mesh, so a gap at Γ can overstate a cell's band gap.", "check_against_measurements": {"summary": "Against measurements on chalcogenide films and glasses, this method's mean error, and its root-mean-square error in a change, were: density 3% low and 4% (32 cases, and 1 with no value); Young's modulus 14% low and 20% (32 cases); index 7% high and 11% (18 cases); dielectric constant κ 4% high and 24% (8 cases, and 2 with no value); Tauc gap 22% low and 29% (27 cases). Over amorphous materials of all sorts, they were 1% high and 2% for 50 bond lengths, and 1% high and 13% for 53 coordination numbers. Between like materials the Tauc gap did no better than predicting no change. There were too few cases to judge dielectric constant κ. No formation energy or thermal conductivity was compared. The check didn't have our DFT code's relaxation, spectra and levels, so the errors with those are untested.", "properties": {"density": {"bar": "met", "least_change_taken_as_resolved": "10%"}, "Young's modulus": {"bar": "missed, with an error in a change of 20%, against a bar of 13% and 44% for predicting no change", "least_change_taken_as_resolved": "22%"}, "refractive index": {"bar": "missed, with an error in a change of 11%, against a bar of 3.5% and 22% for predicting no change", "least_change_taken_as_resolved": "13%"}, "mean bond length": {"bar": "missed, with an error in a change of 2.7% among films, against a bar of 2% and 22% for predicting no change", "least_change_taken_as_resolved": "4%"}, "mean coordination number": {"bar": "missed, with an error in a change of 13% (15% among films), against a bar of 10% and 69% for predicting no change", "least_change_taken_as_resolved": "17%"}}, "failed": {"Tauc gap, between like materials": "an error in a change of 29%, against a bar of 9% and 24% for predicting no change"}}, "density_g_per_cm3": {"mean": 5.707, "standard_error": 0.016, "cells": 6}, "youngs_modulus_gpa": null, "refractive_index": {"mean": 5.206, "standard_error": 0.058, "cells": 6}, "tauc_gap_ev": {"mean": 0.302, "standard_error": 0.105, "cells": 6}, "mean_coordination": {"mean": 3.093, "standard_error": 0.027, "cells": 6}, "mean_bond_length_angstrom": {"mean": 2.728, "standard_error": 0.009, "cells": 6}, "formation_energy_ev_per_atom": {"mean": 0.089, "standard_error": 0.002, "cells": 6}, "reuss_lower_bound_on_youngs_modulus_gpa": null, "neighbours": {"Ge": {"Ge": {"number": 1.431, "median_distance_angstrom": 2.497}, "Sb": {"number": 0.926, "median_distance_angstrom": 2.696}, "Te": {"number": 1.397, "median_distance_angstrom": 2.683}}, "Sb": {"Ge": {"number": 1.05, "median_distance_angstrom": 2.696}, "Sb": {"number": 1.044, "median_distance_angstrom": 2.924}, "Te": {"number": 1.167, "median_distance_angstrom": 2.89}}, "Te": {"Ge": {"number": 1.319, "median_distance_angstrom": 2.683}, "Sb": {"number": 0.972, "median_distance_angstrom": 2.89}, "Te": {"number": 0.037, "median_distance_angstrom": 2.789}}}, "spectrum": {"note": "Near and below the gap it includes the defect states that so fast a quench leaves. There one cell's transition can dominate, and so coarse a mesh can exaggerate it. Points that those lowest transitions dominate are left out.", "photon_energy_ev": [0.8, 1.3, 1.8, 2.3, 2.8, 3.3], "epsilon_2": [13.125, 16.731, 19.421, 20.721, 19.96, 18.125]}, "each_cells_hse06_gap_between_levels_at_gamma_ev": [0.676, 0.449, null, 0.64, 0.761, 0.432], "hse06_shift_of_the_spectrum_ev": 0.217, "each_cells_refractive_index": [5.235, 5.253, 5.004, 5.337, 5.126, 5.394], "notes_on_the_results": {"why_null": "Values of youngs_modulus_gpa and reuss_lower_bound_on_youngs_modulus_gpa that aren't known to be sound are left out.", "remarks": ["Cell 2 gave no response to a field. The electrons didn't reach self-consistency.", "Cell 3 gave no response to a field. As VASP had left it, its gap in r²SCAN is under 0.25 eV, which is too narrow for a finite field.", "Cell 4 gave no response to a field. As VASP had left it, its ε∞ was very uneven or far too large, as a level in the gap can make it, and is left out.", "HSE06's highest filled and lowest empty levels at Γ may be a defect's.", "HSE06's shift is how much further apart it puts the six levels on each side of the gap, on average, than r²SCAN does.", "Tauc's line is fitted to the cells' mean r²SCAN spectrum of independent electrons, raised by HSE06's shift, where α is 100,000 to 400,000 cm⁻¹.", "The cells that have a spectrum have a mean density of 5.707 g/cm³.", "These cells' mean spectrum absorbs at the index's wavelength (α is about 100,000 cm⁻¹), so that figure is the real part."]}, "run_times": ["melt and quench on a learned NEP in LAMMPS, and an anneal on PET-MAD-S 1.6, 6 runs (100 atoms): 895 to 1,491 s each on 4 vCPUs (AMD EPYC).", "r²SCAN+rVV10 relaxation in our DFT code, 6 runs (100 atoms): 50 to 134 s each on 8 vCPUs (AMD EPYC).", "r²SCAN optical spectrum and HSE06 levels in our DFT code, 6 runs (100 atoms): 115 to 187 s each on 16 vCPUs (AMD EPYC)."]}